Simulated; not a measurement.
{"property": "core-level binding energies and their shifts (XPS)", "surface": "bare Ta(110)", "species": "AcOH (acetic acid), adsorbed whole. 1 of its O is bonded to 3 Ta of the surface; 1 of its C is bonded to 1 Ta of the surface; 1 of its O is bonded to 2 Ta of the surface.", "structure_from": "r²SCAN+rVV10 in our DFT code relaxed it, after a search with a learned potential. It's the lowest structure found in which the adsorbate stays whole, but the search also met a lower product of a reaction. In that functional it lies at -2.77 eV from the clean slab and the free adsorbate.", "series": ["Core levels after adsorption of AcOH on the close-packed faces of bare metals, changing the metal"], "slab": "The slab was cut from the bulk crystal, with 4 atomic layers. The lowest 2 are held at the bulk's places. Here its cell has 64 Ta, 2 C, 2 O and 4 H in all, on 1.23 nm², which makes 0.81 of the added species per nm².", "definition": "A binding energy is the energy that takes one electron out of that atom's core shell, with the other electrons relaxed and the nuclei held, as in the main line of an X-ray photoelectron spectrum (XPS). It counts from the Fermi level. For a shift from a gas, the clean face's work function is added. A shift is this line less the other, so that a positive one is a higher binding energy. Its initial-state part is the change in the depth of the shell's Kohn–Sham level without a hole, and its final-state part is the rest, which is negative where the hole is better screened. Satellites, multiplets and vibrations are left out.", "method": "Plane-wave PAW DFT in VASP 6.6.1, in r²SCAN, RPBE and PBEsol, all on that one structure, with a cutoff of 450 eV, real-space projectors, Gaussian smearing of 0.15 eV, a shifted 3×3 mesh, and the Coulomb kernel cut off across the vacuum. The PAW files are Ta_pv, C, O and H. Each energy is the difference of two self-consistent total energies, with and without the hole (ΔSCF). The hole is spherical and has no spin, and the rest of the core is frozen. The runs have no spin. The electron goes to the Fermi level. Our own classical correction, for a charge and its mirror image with the calculated dipole, takes out the repulsion of the hole's periodic images. Charges are Bader's, from critic2, and count the hole's own. They're only a rough guide to a shift, since a hole makes its atom's basin swell, and the border between two atoms of one element moves easily. So a species' gain of Bader electrons overstates what the hole draws from the slab, most of all where its atom is bonded to the surface. A bond here is a distance within about 0.4 Å of the sum of two covalent radii.", "scale": "The calculation gives only differences, so each functional is made to match one measured line of each element, which no shift depends on: O 1s at 539.9 eV in H2O gas (as given by Ozaki et al., 2016); C 1s at 290.84 eV in CH4 gas (as given by Wang and Chong, 2025); Ta 4f7/2 at 21.6 eV from the Fermi level in tantalum (as given by the X-Ray Data Booklet).", "known_errors": "Our lab check was on faces of metals, clean and with atoms or small molecules. r²SCAN missed 19 measured shifts of the substrate's own top atoms by 0.07 eV on average, or 20% of their mean size (RPBE by 0.06 eV and PBEsol by 0.06 eV), and by 0.1 at most, and had the right sign in 15 of the 15 of 0.2 eV or more. It missed 34 binding energies by 0.20 eV on average, or 0.05% (RPBE by 0.26 eV and PBEsol by 0.27 eV), and by 0.7 at most. In a change of those from one species or surface to another it missed by 0.29 eV, or 23% of the changes' mean size. That met our own marks. On the molecules by which we chose the PAW files, r²SCAN's shifts differed on average from those of all-electron PySCF, whose whole core relaxes, by 0.03 eV for O (2%; 8 molecules; 0.05 eV in the final-state part alone), 0.05 eV for C (1%; 10 molecules; 0.03 eV in the final-state part alone) and 0.19 eV for Ta (6%; 3 molecules; 0.07 eV in the final-state part alone). In tests on Al, Cu or Ru, a line moved by 0.02 eV on average and 0.07 at most with the holes twice as far apart, at the same coverage (6 holes, in PBEsol); by 0.01 eV on average and 0.02 at most with a finer k-mesh (6 holes, in PBEsol); by 0.04 eV on average and 0.14 at most with a cutoff of 600 eV and exact projectors (6 holes, in r²SCAN). At the top of a tall species the holes' distance moved one by 0.11 eV. No thicker slab of a metal was tested. No shift of a surface species from a free molecule was checked against measurements, and such a one also has the error of the face's vacuum level. The lines are for this coverage, and include the field of the species in the other cells. In three PBEsol tests outside metals, a quarter of the coverage moved a line by 0.14 to 0.37 eV, or 14 to 27% of the species' change to the vacuum level. A line also depends on its structure: bonds 0.02 Å shorter moved one molecule's Hf 4f by 0.22 eV.", "substrate": {"about": "Its own lines are of a hole in a supercell of 64 atoms of the bulk crystal, at the slab's calculated lattice. The scales' crystals have lattices of their own, so even a pure metal's line can differ a little from the one that sets its scale.", "binding_energy_eV": {"Ta 4f7/2": {"r²SCAN": 21.57, "RPBE": 21.57, "PBEsol": 21.57}}, "clean_face's_work_function_eV": {"r²SCAN": 4.89, "RPBE": 4.66, "PBEsol": 4.88}, "work_function_with_the_species_in_r²SCAN_eV": 4.01}, "lines": [{"line": "O 1s", "atom": "O1", "which_is": "O in AcOH, bonded to C, and to 3 Ta of the surface", "atoms_like_it_with_itself": 1, "bond_lengths_ang": {"C": [1.43], "surface Ta": [2.13, 2.21, 2.39]}, "height_over_the_clean_face's_outermost_heavy_atom_ang": 1.4, "binding_energy_eV": {"r²SCAN": 532.13, "RPBE": 532.15, "PBEsol": 532.34}, "shifts": [{"from": "free AcOH's O bonded to C", "eV": {"RPBE": -1.28, "PBEsol": -1.04}, "initial-state_part_in_r²SCAN_eV": 2.84, "final-state_part_in_r²SCAN_eV": -4.01}], "in_r²SCAN": {"bader_charge_without_and_with_the_hole_e": [-1.24, -0.79], "species'_gain_of_bader_electrons_with_the_hole": 0.55, "correction_for_the_hole's_images_already_included_eV": 0.0}}, {"line": "C 1s", "atom": "C2", "which_is": "C in AcOH, bonded to 2 O and C, and to Ta of the surface", "atoms_like_it_with_itself": 1, "bond_lengths_ang": {"O": [1.43, 1.48], "C": [1.5], "surface Ta": [2.24]}, "height_over_the_clean_face's_outermost_heavy_atom_ang": 1.9, "binding_energy_eV": {"r²SCAN": 287.12, "RPBE": 287.05, "PBEsol": 287.21}, "shifts": [{"from": "free AcOH's C bonded to 2 O and C", "eV": {"r²SCAN": -3.25, "RPBE": -3.25, "PBEsol": -3.08}, "initial-state_part_in_r²SCAN_eV": 0.85, "final-state_part_in_r²SCAN_eV": -4.1}], "in_r²SCAN": {"bader_charge_without_and_with_the_hole_e": [0.49, -0.22], "species'_gain_of_bader_electrons_with_the_hole": 0.69, "correction_for_the_hole's_images_already_included_eV": -0.01}}, {"line": "O 1s", "atom": "O3", "which_is": "O in AcOH, bonded to H and C, and to 2 Ta of the surface", "atoms_like_it_with_itself": 1, "bond_lengths_ang": {"H": [0.97], "C": [1.48], "surface Ta": [2.23, 2.42]}, "height_over_the_clean_face's_outermost_heavy_atom_ang": 1.8, "binding_energy_eV": {"r²SCAN": 534.18, "RPBE": 534.1, "PBEsol": 534.21}, "shifts": [{"from": "free AcOH's O bonded to H and C", "eV": {"r²SCAN": -1.07, "RPBE": -1.26, "PBEsol": -1.05}, "initial-state_part_in_r²SCAN_eV": 2.51, "final-state_part_in_r²SCAN_eV": -3.58}], "in_r²SCAN": {"bader_charge_without_and_with_the_hole_e": [-1.29, -0.89], "species'_gain_of_bader_electrons_with_the_hole": 0.59, "correction_for_the_hole's_images_already_included_eV": 0.0}}, {"line": "C 1s", "atom": "C4", "which_is": "C in AcOH, bonded to 3 H and C", "atoms_like_it_with_itself": 1, "bond_lengths_ang": {"H": [1.09, 1.09, 1.1], "C": [1.5]}, "height_over_the_clean_face's_outermost_heavy_atom_ang": 3.3, "binding_energy_eV": {"r²SCAN": 285.46, "RPBE": 285.48, "PBEsol": 285.45}, "shifts": [{"from": "free AcOH's C bonded to 3 H and C", "eV": {"r²SCAN": -1.23, "RPBE": -1.35, "PBEsol": -1.23}, "initial-state_part_in_r²SCAN_eV": 1.16, "final-state_part_in_r²SCAN_eV": -2.39}], "in_r²SCAN": {"bader_charge_without_and_with_the_hole_e": [0.01, -1.14], "species'_gain_of_bader_electrons_with_the_hole": 0.47, "correction_for_the_hole's_images_already_included_eV": -0.06}}, {"line": "Ta 4f7/2", "atom": "Ta5", "which_is": "surface Ta bonded to 10 Ta, and to C and O of the species", "atoms_like_it_with_itself": 1, "bond_lengths_ang": {"Ta": "2.83 to 3.39", "species C": [2.24], "species O": [2.39]}, "height_over_the_clean_face's_outermost_heavy_atom_ang": 0.1, "binding_energy_eV": {"r²SCAN": 22.17, "RPBE": 22.14, "PBEsol": 22.13}, "shifts": [{"from": "the substrate's own line", "eV": {"r²SCAN": 0.61, "RPBE": 0.57, "PBEsol": 0.57}, "initial-state_part_in_r²SCAN_eV": 0.67, "final-state_part_in_r²SCAN_eV": -0.06}], "in_r²SCAN": {"bader_charge_without_and_with_the_hole_e": [0.3, -0.41], "correction_for_the_hole's_images_already_included_eV": 0.0}}, {"line": "Ta 4f7/2", "atom": "Ta6", "which_is": "surface Ta bonded to 10 Ta, and to 2 O of the species", "atoms_like_it_with_itself": 1, "bond_lengths_ang": {"Ta": "2.81 to 3.39", "species O": [2.21, 2.42]}, "height_over_the_clean_face's_outermost_heavy_atom_ang": 0.1, "binding_energy_eV": {"r²SCAN": 22.39, "RPBE": 22.35, "PBEsol": 22.35}, "shifts": [{"from": "the substrate's own line", "eV": {"r²SCAN": 0.82, "RPBE": 0.78, "PBEsol": 0.79}, "initial-state_part_in_r²SCAN_eV": 0.95, "final-state_part_in_r²SCAN_eV": -0.13}], "in_r²SCAN": {"bader_charge_without_and_with_the_hole_e": [0.29, -0.38], "correction_for_the_hole's_images_already_included_eV": 0.0}}, {"line": "Ta 4f7/2", "atom": "Ta7", "which_is": "surface Ta bonded to 10 Ta, and to O of the species", "atoms_like_it_with_itself": 2, "bond_lengths_ang": {"Ta": "2.77 to 3.33", "species O": [2.13]}, "height_over_the_clean_face's_outermost_heavy_atom_ang": 0.0, "binding_energy_eV": {"r²SCAN": 22.25, "RPBE": 22.2, "PBEsol": 22.21}, "shifts": [{"from": "the substrate's own line", "eV": {"r²SCAN": 0.68, "RPBE": 0.64, "PBEsol": 0.64}, "initial-state_part_in_r²SCAN_eV": 0.8, "final-state_part_in_r²SCAN_eV": -0.12}], "in_r²SCAN": {"bader_charge_without_and_with_the_hole_e": [0.24, -0.45], "correction_for_the_hole's_images_already_included_eV": 0.0}}], "agreement_of_the_functionals": {"shifts_whose_sign_they_agree_on": 7, "shifts_whose_sign_they_disagree_on": 0, "their_mean_span": "0.13 eV, or 10% of the shifts' mean size"}, "clean_face's_top_atoms'_binding_energies_in_r²SCAN_eV": ["Ta bonded to 10 Ta, 0.0 Å deep: 21.91", "Ta bonded to 14 Ta, 2.2 Å deep: 21.58"], "structure": {"about": "In Å, with z along the outward normal. The atoms with lines are numbered, and the rest of the species and the slab's nearest atoms follow.", "cell_ang": [[11.41, 0.0, 0.0], [-3.803, 10.757, 0.0], [0.0, 0.0, 21.0]], "atoms": ["O1 0.00 0.00 0.00", "C2 0.67 -1.16 0.49", "O3 2.09 -0.74 0.44", "C4 0.29 -1.52 1.89", "Ta5 -0.37 -1.95 -1.34", "Ta6 1.56 0.84 -1.32", "Ta7 -1.41 0.82 -1.36", "H 0.84 -2.40 2.21", "H -0.78 -1.76 1.93", "H 0.48 -0.68 2.57", "H 2.52 -0.58 1.29", "Ta 2.52 -2.03 -1.32", "Ta -4.18 0.80 -1.38", "Ta -2.25 -0.57 -3.63", "Ta -0.36 2.12 -3.62", "Ta 2.50 2.11 -3.64", "Ta -2.30 3.49 -1.39", "Ta 0.58 3.49 -1.41", "Ta -1.29 -3.27 -3.66", "Ta 0.61 -0.57 -3.60", "Ta -3.23 -1.91 -1.40", "Ta 0.64 -4.63 -1.40", "Ta 4.49 0.78 -1.43", "Ta -3.20 2.12 -3.63", "Ta 3.42 3.42 -1.40", "Ta -2.21 -4.56 -1.41", "Ta 3.45 -0.59 -3.59", "Ta 1.55 -3.28 -3.65"]}, "run_times": ["the ground state of a slab in VASP, in PBEsol and then RPBE and then r²SCAN (72 atoms): 1,791 s on 16 vCPUs (AMD EPYC).", "a core hole of a slab in VASP, in PBEsol and then RPBE and then r²SCAN, 7 runs (72 atoms): 1,732 to 2,893 s each on 16 vCPUs (AMD EPYC, Intel Xeon)."]}